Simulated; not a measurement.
{"formula": "NaUO3", "space_group": "Pnma", "property": "electronic permittivity and Born charges", "method": {"name": "HSE06 perturbation theory, with the ions held, on the structure from r²SCAN+U (U = 1 eV on uranium), in its magnetic order", "program": "dft", "known_error": "In our tests of HSE06 on 15 magnetic insulators, beside four in which it gave no value or didn't finish, the electronic permittivity was typically 6% from the measured one, and no crystal's mean error was much over 10%, except in two compounds of Eu, whose values were 20 and 51% too high."}, "notes": ["The indices and the reflectance, at normal incidence, hold well below the gap and above the vibrations, and the polarisability is by Clausius and Mossotti's relation. A single permittivity is a mean over directions, and the single index and the reflectance follow from the mean electronic permittivity. The principal indices are listed lowest first, and the birefringence is their spread.", "Tensors have x along a and y in the plane of a and b, and a Born tensor is that of the atom at its site's listed position, with a row for each direction of the field. An element's sites are numbered in the structure's order.", "The structure's stability wasn't tested in HSE06.", "The values leave out spin–orbit coupling.", "The remaining notes are on the crystal's structure and ground state.", "The ground state's moments on uranium are the spins alone, without the orbital moments that spin–orbit coupling brings. The real moments on uranium, and their order, may be quite different, or they may vanish.", "In our tests on UO₂, CeO₂ and CeF₃, the gap in r²SCAN+U was about 1 to 3 eV too narrow (against the measured gaps in Chen and Kaltsoyannis, J. Phys. Chem. C 126, 11426, 2022; Lukens et al., Chemical Science, 2023; and Itoh et al., Journal of Luminescence, 2009).", "With spin–orbit coupling a gap in r²SCAN+U is usually too narrow, so it needn't be nearer the real one than the gap without.", "r²SCAN+U can choose the wrong magnetic order, or give one to a crystal that really has none."], "values": {"electronic_permittivity": 4.15, "refractive_index": 2.04, "principal_refractive_indices": [2.03, 2.035, 2.044], "birefringence": 0.014, "reflectance_below_the_gap": 0.116, "electronic_polarisability_Å3_per_formula_unit": 8.63, "electronic_permittivity_tensor": [[4.18, 0, 0], [0, 4.14, 0], [0, 0, 4.12]], "born_charges_e": [{"site": "Na", "mean": 1.12, "tensor": [[1.12, 0, 0.09], [0, 1.13, 0], [0.04, 0, 1.12]]}, {"site": "U", "mean": 6.57, "tensor": [[6.64, -0.07, -0.69], [-0.37, 6.53, -0.83], [0.68, 0.91, 6.53]]}, {"site": "O1", "mean": -2.56, "tensor": [[-1.04, 0, 0], [0, -5.43, 0], [0.11, 0, -1.19]]}, {"site": "O2", "mean": -2.57, "tensor": [[-3.36, 0.07, 2.18], [0.06, -1.12, 0.06], [2.16, 0.04, -3.23]]}]}, "structure": {"cell": {"a": 5.914, "b": 8.281, "c": 5.765}, "sites": [["Na", "4c", 0.0353, 0.25, 0.4933], ["U", "4a", 0, 0, 0], ["O", "4c", 0.4641, 0.25, 0.5998], ["O", "8d", 0.1986, 0.5522, 0.6958]], "relaxed_in": "r²SCAN+U (U = 1 eV on uranium)", "starting_structure": "a measured one from the Crystallography Open Database"}, "ground_state": {"method": "r²SCAN+U", "program": "dft", "energy_above_hull_meV_per_atom": 0, "magnetic_order": "antiferromagnetic"}, "run_times": {"this_property": ["HSE06 single point (20 atoms, 3×3×3 k-mesh, spin-polarised): 5.7 min on 16 vCPUs (AMD EPYC).", "HSE06 DFPT permittivity and Born charges with their ground state (20 atoms, 3×3×3 k-mesh, spin-polarised): 15 min on 32 vCPUs (AMD EPYC).", "Together these used 9.6 vCPU-hours."]}}